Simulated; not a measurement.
{"formula": "Cd4OS3", "space_group": "Pmn2_1", "property": "elastic stiffness", "method": {"name": "r²SCAN, from the stresses under strains of about 1% with the atoms relaxed, at 0 K", "program": "dft", "known_error": "In our tests of r²SCAN on semiconductors and insulators without moments, the bulk modulus was typically 6% from the measured one (167 crystals), and the shear modulus 4%, mostly too high (57)."}, "notes": ["The constants are the independent ones, in Voigt's notation, with x along a and y in the plane of a and b.", "The first three moduli are a polycrystal's, as Hill's means of Reuss's and Voigt's bounds, and they give the sound speeds and the Debye temperature. The hydrostatic bulk modulus is a single crystal's, in the limit of zero pressure. The minimum conductivity is Cahill's estimate of what vibrations alone would carry in the same solid fully disordered, at high temperature, and isn't the crystal's.", "An elastically stable crystal can still have unstable vibrations.", "The remaining notes are on the crystal's structure and ground state.", "The gap of an oxide of Zn, Cd, In or tetravalent Sn in r²SCAN is often half the real one."], "values": {"bulk_modulus_GPa": 69.5, "shear_modulus_GPa": 16.7, "young_modulus_GPa": 46.3, "poisson_ratio": 0.39, "elastically_stable": true, "elastic_constants_GPa": {"C11": 92.7, "C12": 60.6, "C13": 54.3, "C22": 93.3, "C23": 54.5, "C33": 100, "C44": 15.0, "C55": 15.3, "C66": 15.1}, "density_g_per_cm3": 5.13, "hydrostatic_bulk_modulus_GPa": 69.5, "bulk_modulus_bounds_GPa": [69.5, 69.5], "shear_modulus_bounds_GPa": [16.5, 16.9], "universal_anisotropy_index": 0.12, "bulk_over_shear_modulus": 4.16, "young_moduli_along_x_y_z_GPa": [48.1, 48.4, 61.9], "linear_compressibilities_along_x_y_z_per_TPa": [4.9, 4.78, 4.71], "longitudinal_sound_speed_km_per_s": 4.23, "transverse_sound_speed_km_per_s": 1.8, "mean_sound_speed_km_per_s": 2.04, "debye_temperature_K": 214, "minimum_lattice_thermal_conductivity_W_per_m_K": 0.54}, "structure": {"cell": {"a": 8.03, "b": 6.96, "c": 6.507}, "sites": [["Cd", "2a", 0, 0.1262, 0], ["Cd", "2a", 0, 0.8214, 0.4485], ["Cd", "4b", 0.2285, 0.6793, 0.0023], ["O", "2a", 0, 0.8263, 0.1096], ["S", "2a", 0, 0.1543, 0.6091], ["S", "4b", 0.2465, 0.3294, 0.1117]], "relaxed_in": "r²SCAN", "starting_structure": "a calculated one from the Alexandria database"}, "ground_state": {"method": "r²SCAN", "program": "dft", "energy_above_hull_meV_per_atom": 37, "magnetic_order": "none"}, "run_times": {"this_property": ["r²SCAN relaxation in a fixed cell for the elastic constants, 7 runs (16 atoms, 54 k-points): from 17 s (3 steps) to 29 s (4 steps) on 16 vCPUs (AMD EPYC), summing to 2.5 min."]}}